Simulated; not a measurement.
{"formula": "Pd", "space_group": "Fm-3m", "property": "relaxed structure and ground state", "method": {"name": "optB86b-vdW", "program": "VASP 6.6.1", "in_general": "The crystal is relaxed with density functional theory in VASP, a plane-wave PAW code, using optB86b-vdW, a nonlocal van der Waals functional, with spin. DFT starts from a learned potential's guess (PET-MAD or PET-OMat) where that lies near the starting structure, and from the starting structure too where the guess goes far. A few collinear magnetic orders are tried wherever a moment survives, and the relaxation keeps the starting symmetry unless such an order lowers it. All this is at 0 K, for perfectly ordered crystals, without zero-point energy, spin–orbit coupling or a Hubbard U. VASP gives the energies, forces and stresses, and our own optimiser moves the atoms and the cell, with the stress corrected for the finite cutoff."}, "caution": "Some of these results are doubtful; see the notes after them.", "values": {"volume_Å3_per_atom": 14.93, "density_g_per_cm3": 11.84, "formation_energy_eV_per_atom": 0.0, "band_gap_eV": 0.0, "magnetic_order": "ferromagnetic", "net_spin_moment_μB_per_formula_unit": 0.15, "largest_atomic_spin_moment_μB": 0.15}, "structure": {"cell": {"a": 3.909}, "sites": [["Pd", "4a", 0, 0, 0]], "relaxed_in": "optB86b-vdW", "starting_structure": "a measured one from the Crystallography Open Database", "before_relaxation": {"space_group": "Fm-3m", "cell": {"a": 3.893}, "sites": [["Pd", "4a", 0, 0, 0]]}}, "measured": ["Measured at an unlisted temperature: a = 3.890 Å (Wyckoff, Crystal Structures, volume 1, 1963; COD 9008478). The relaxed volume is 1.5% larger.", "The calculation began from the structure of COD 9009820 (Ellner, Journal of the Less Common Metals, 1981, doi:10.1016/0022-5088(81)90140-5)."], "notes_on_the_results": {"notes": ["Relaxed Pd: space group Fm-3m, 1 atom in the primitive cell, 14.93 Å³ per atom, 11.84 g/cm³", "Neighbours: Pd has 12 Pd at 2.76 Å [cuboctahedron].", "Formation energy: 0.000 eV per atom, from fcc Pd (space group Fm-3m, ferromagnetic in optB86b-vdW, unlike the real metal).", "Magnetism: undecided, since the lowest states are too close to rank with confidence. The results here are for one of them, which is ferromagnetic, with a net moment of 0.15 μB per formula unit (μ₀M = 0.117 T). The moments within atomic spheres, whose radii are about 0.4 of each atom's shortest bond and so grow with it, are Pd 0.15 μB. DFT often gives a metal weak moments that the real one lacks, so these may not be real.", "This is the lowest state found from four collinear starts. On the structure relaxed from parallel spins, rougher runs with fewer k-points give the states these energies in meV per Pd: parallel, 0; no moments, +4.9. With each relaxed and with the full k-points, the best other state lies 0.3 meV per Pd higher.", "Band gap (optB86b-vdW): none, so it is a metal. The density of states at the Fermi level, averaged over about 0.1 eV, is 2.39 per eV per atom. Its spin polarisation is 17%, in favour of the minority spin."]}, "run_times": {"this_calculation": ["VASP, optB86b-vdW single point, 9 runs (light settings): from 6 s (1 atom, 14×14×14 k-mesh) to 41 s (2 atoms, 1,372 k-points, spin-polarised) on 16 vCPUs, summing to 3.0 min.", "The learned potential PET-OMat, finite-difference Hessian to precondition DFT's relaxation, 7 runs (1 atom): 7 to 10 s each on 4 vCPUs, summing to 56 s.", "VASP, optB86b-vdW relaxation, 7 runs (1 atom, 3 steps): from 39 s (19×19×19 k-mesh) to 66 s (19×19×19 k-mesh, spin-polarised) on 16 vCPUs, summing to 6.2 min.", "VASP, optB86b-vdW single point with band energies (1 atom, 19×19×19 k-mesh, bands at 232 k-points, spin-polarised): 26 s on 16 vCPUs (AMD EPYC).", "Together these used 2.6 vCPU-hours."]}}